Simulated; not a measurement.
{"formula": "KP4N7", "space_group": "Pnma", "property": "large polarons", "method": {"name": "r²SCAN, by Fröhlich's model and Feynman's solution of it, from the band masses, the Born charges and the vibrations at Γ", "program": "dft", "known_error": "In our tests on six simple semiconductors and halides, the electrons' coupling lay within 20% of the value that follows from measurements in five (listed by Devreese, arXiv:cond-mat/0004497) and was half of it in CuCl (whose measured phonon we took from memory), and holes, edges of d or f bands and compounds of Pb, Bi or Po weren't tested."}, "notes": ["Masses are in electron masses, at the polar phonons' energy from each band edge, and α is the Fröhlich coupling. The model leaves out short-range forces, which can trap a carrier whatever its α.", "Here k is in the reciprocal vectors of the cell that is given.", "The remaining notes are on the crystal's structure and ground state.", "The gap in r²SCAN is typically 20 to 30% too narrow, by our tests."], "values": {"electron_frohlich_coupling": 1.82, "electron_polaron_binding_meV": 162, "electron_polaron_mass_m_e": 1.3, "hole_frohlich_coupling": 3.56, "hole_polaron_binding_meV": 323, "hole_polaron_mass_m_e": 8.4, "mean_longitudinal_polar_phonon_meV": 86}, "structure": {"cell": {"a": 9.86, "b": 12.261, "c": 4.674}, "sites": [["K", "4c", 0.1522, 0.25, 0.238], ["P", "8d", 0.0883, 0.6307, 0.212], ["P", "8d", 0.1564, 0.0005, 0.7193], ["N", "4c", 0.3664, 0.25, 0.797], ["N", "8d", 0.0617, 0.1035, 0.6807], ["N", "8d", 0.1118, 0.6065, 0.8795], ["N", "8d", 0.199, 0.5424, 0.3821]], "relaxed_in": "r²SCAN", "starting_structure": "a calculated one from the Materials Project"}, "ground_state": {"method": "r²SCAN", "program": "dft", "energy_above_hull_meV_per_atom": 0, "magnetic_order": "none"}, "notes_on_the_results": {"notes": ["ε∞ is 3.84 and ε₀ is 8.51, and 1/ε∞ − 1/ε₀, as a mean over directions, is 0.143. The longitudinal polar modes that screen most lie between 17 and 168 meV. One mean stands for them only roughly.", "Electrons, at a point near k = (0, 0, 0.33): the conductivity mass is 0.89, and α uses ⟨√m⟩² = 0.90. Summed over the polar modes, α is 1.82, and with a mean phonon of 87 meV the length √(ħ/2mω) is 7.0 Å. The polaron is bound by 162 meV, and its mass is 1.3.", "Holes, at the zone-boundary point k = (0.5, 0, 0.5): the conductivity mass is 2.5, and α uses ⟨√m⟩² = 3.3, over 2 bands. Summed over the polar modes, α is 3.56, and with a mean phonon of 86 meV the length √(ħ/2mω) is 3.7 Å. The polaron is bound by 323 meV, and its mass is 8.4. With the band's anisotropy, the coupling adds to the polaron's mass, to first order, as α = 5.21 would in a round band. The bands' mixing, which is left out, would make the polaron heavier. By direction and band, the masses run from about 0.92 to 45 or more, so one mass stands for them only roughly. So heavy a carrier, with so short a length, may really be a small polaron, which this model doesn't describe.", "Each band within 0.12 eV of an edge is calculated out to 0.4 Å⁻¹ from it, and interpolated smoothly between the calculated directions. The conductivity mass is from the carriers' mean squared speed in those bands, by Boltzmann's weights. Their kT is set to two fifths of the phonons' energy, so that a parabolic band's current would be carried at that energy.", "For the coupling and the range of masses, a band is taken as a parabola in each direction, which understates α and the polaron's mass where it flattens further out. Where it doesn't reach the phonons' energy, the parabola is fitted where it comes nearest to that, and is rough. In the coupling, a split-off band counts by its Boltzmann factor at 300 K, or is left out if it's over 0.04 eV away and flat in some direction. A polaron's mass is the conductivity mass times the factor that Feynman's whole solution gives for the ellipsoid that best fits its band."]}, "run_times": {"this_property": ["r²SCAN DFPT Γ-point phonons, permittivity and Born charges with their ground state (48 atoms, 16 k-points, further k-points of its own for the field's response): 99 s on 16 vCPUs (AMD EPYC).", "r²SCAN single point with band energies, 2 runs (48 atoms, 16 k-points): 25 s (bands at 56 k-points) and 39 s (bands at 105 k-points) on 16 vCPUs.", "r²SCAN single point with band energies (48 atoms, 16 k-points, bands at 169 k-points): 2.5 min on 16 vCPUs (Intel Xeon).", "Together these used 84 vCPU-minutes."]}}